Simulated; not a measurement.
{"formula": "C12H18Cl2N2O2", "space_group": "P-1", "property": "spin–orbit splittings at the band edges", "method": {"name": "r²SCAN with spin–orbit coupling", "program": "dft", "known_error": "In our tests on 11 semiconductors with no atom heavier than tellurium, r²SCAN's split-off energies were typically 5% under the measured ones (in Carrier and Wei, arXiv:cond-mat/0403409), while its gaps are usually too narrow, and its spin splittings have had only one test against measurement (Sakano et al., arXiv:1205.3005)."}, "notes": ["The bands, and so the gap, were made self-consistent with spin–orbit coupling, with no atom moved.", "The crystal has an inversion, which with time reversal keeps every level twofold, so no band's spins are split.", "Coordinates of k are in the reciprocal axes of the conventional cell.", "The remaining notes are on the crystal's structure and ground state.", "In a crystal of molecules, the gap in r²SCAN+rVV10 was typically 35 to 45% narrower than by G₀W₀ in our tests."], "values": {"r²SCAN_gap_without_the_coupling_eV": 3.01, "r²SCAN_gap_with_the_coupling_eV": 3.0, "valence_top_at": "zone-boundary point k = (0, 0.5, −0.5)", "conduction_bottom_at": "zone-boundary point k = (0, 0.5, 0)", "valence_spin_splitting_meV": 0, "valence_spin_splitting_coefficient_α_eV_Å": 0, "conduction_spin_splitting_meV": 0, "conduction_spin_splitting_coefficient_α_eV_Å": 0}, "structure": {"cell": {"a": 5.317, "b": 7.073, "c": 9.62, "alpha": 105.28, "beta": 101.75, "gamma": 97.45}, "sites": [["C", "2i", 0.0138, 0.3995, 0.4512], ["C", "2i", 0.1323, 0.6013, 0.8051], ["C", "2i", 0.3149, 0.6576, 0.9398], ["C", "2i", 0.3896, 0.1717, 0.1653], ["C", "2i", 0.4204, 0.7714, 0.7024], ["C", "2i", 0.4421, 0.2281, 0.0447], ["H", "2i", 0.0112, 0.7178, 0.4962], ["H", "2i", 0.0609, 0.4902, 0.2176], ["H", "2i", 0.1679, 0.1223, 0.6862], ["H", "2i", 0.1269, 0.8814, 0.3138], ["H", "2i", 0.2051, 0.4101, 0.4264], ["H", "2i", 0.2049, 0.0812, 0.1593], ["H", "2i", 0.2695, 0.6151, 0.0335], ["H", "2i", 0.2966, 0.1821, 0.9388], ["H", "2i", 0.4463, 0.812, 0.6042], ["O", "2i", 0.0202, 0.0542, 0.7121], ["N", "2i", 0.1873, 0.66, 0.6904], ["Cl", "2i", 0.462, 0.7299, 0.3341]], "relaxed_in": "r²SCAN+rVV10", "starting_structure": "a measured one from the Crystallography Open Database"}, "ground_state": {"method": "r²SCAN+rVV10", "program": "dft", "energy_above_hull_meV_per_atom": 183, "magnetic_order": "none"}, "notes_on_the_results": {"notes": ["Without the coupling, neither edge is a threefold level that lies clear of the other bands, so no split-off energy is given.", "The remaining notes are on the crystal's structure and ground state.", "Its volume ends 7% smaller than in the measured structure from which it began. The calculation leaves out thermal and zero-point expansion."]}, "run_times": {"this_property": ["r²SCAN single point, 2 runs (36 atoms): 6 s (30 k-points) and 14 s (140 k-points) on 16 vCPUs (AMD EPYC).", "r²SCAN single point with band energies, 3 runs (36 atoms, 30 k-points): from 7 s (bands at 15 k-points) to 13 s (bands at 114 k-points) on 16 vCPUs (AMD EPYC), summing to 29 s.", "r²SCAN+SOC single point with band energies (36 atoms, 30 k-points, with a search for the band edges over many further k-points): 17 s on 16 vCPUs (AMD EPYC).", "Together these used 18 vCPU-minutes."]}}